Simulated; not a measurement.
{"material": "amorphous SiO₂/largely crystalline HfO₂ with an oxide layer of 50% Ba and 50% Li", "family": "dipole layers between amorphous silica and largely crystalline hafnia", "design": {"dopant": "Li", "codopant": "Ba", "share": 50}, "added_cations_1e14_per_cm2": {"Ba": 3.63, "Li": 3.63}, "method": "Learned potentials made this structure. NEP89 quenched the two films, and PET-MAD relaxed them, and then, with every mass set to 25 u, melted the middle of the stack at 5000 K, held it at 3200 K for 4.5 ps, cooled it to 1400 K in 9 ps and then to 100 K, and relaxed it. r²SCAN at 500 eV (PAW, Γ point, dipole correction) then relaxed it for up to 12 steps, towards 0.12 eV/Å. Atoms tagged 0 stayed where the potentials put them, and those tagged 2 moved as one body. The undoped stacks' and crystalline oxides' values were calculated beforehand in the DFT code, with the same PAW files. A threshold shift is the vacuum step of a blank, which is the same stack with a layer of HfO₂, less this stack's.", "check_against_measurements": "This method missed its check: for six elements, differences between mean shifts were 0.32 V off, where 0.25 was allowed and predicting no change gives 0.44. That supports a large change's direction, and not its size. The other quantities are unchecked. No measured shift was compared for Ba. No measured shift was compared for Li.", "limits": "There is no silicon channel, gate metal or fixed charge, and the layer was put at the interface by hand. The potentials have no explicit long-range electrostatics. PET-MAD's energies favour large dipoles more than r²SCAN's do, so it probably exaggerates differences between layers. The slab's free faces can set its gap. The melt's height is fixed by an assumed volume for each oxide, which the added thickness mostly repeats.", "note": "This is one small glass. Its step scatters from glass to glass by 0.6 to 1.2 V, depending on the layer, so only the mean of many is a prediction. A state's shares are as the DFT code divides it among the atoms, and another division would give other shares.", "zero_of_the_shifts": "The blank only adds HfO₂ to HfO₂, which should shift nothing, yet its vacuum step lies 0.26 ± 0.05 V from that of the stack with no layer, for an unknown cause. So the zero of these shifts is unsure by about that much, and those from the blank were mostly more negative than the measured ones.", "threshold_shift_of_all_cells_V": {"mean": -1.158, "standard_error": 0.077, "cells": 126, "mean_from_the_stack_with_no_layer": -0.893}, "r2SCAN": {"vacuum_step_hafnia_less_silica_eV": -0.216, "slab_gap_eV": 4.086, "highest_filled_state_shares": {"O": 0.95, "Si": 0.0, "Hf": 0.05, "Li": 0.0, "Ba": 0.0}, "lowest_empty_state_shares": {"O": 0.56, "Si": 0.06, "Hf": 0.3, "Li": 0.01, "Ba": 0.07}, "threshold_shift_V": -1.711, "largest_force_left_eV_per_angstrom": 0.082, "dopants": {"Ba": {"effective_coordination_number": 5.69, "oxygen_bond_angstrom": 2.744, "share_of_its_oxygens_on_Si": 0.55, "share_of_its_oxygens_on_Hf": 0.65}, "Li": {"effective_coordination_number": 3.29, "oxygen_bond_angstrom": 1.952, "share_of_its_oxygens_on_Si": 0.21, "share_of_its_oxygens_on_Hf": 0.79}}, "Si_O_Si_bridges": 44, "oxygens_on_one_Si": 8, "O_O_bonds": 0}, "structure_from_the_learned_potentials": {"cell_angstrom": [10.5, 10.5, 29.0], "elements": "O O O O Si O O Si Si Si O O Si O O O O Si Si O O O O O Si Si O Si O O O O O Si Si Si O Si Si Si Si O O O O O O Si O O O O O O O O O O Si Si Si O O Si O O Si O O O Si O O O O O Hf O O Hf O O O O Hf O O O O O O O Hf O Hf O Hf O O Hf O O Hf Hf Hf Hf O Hf Hf O O Hf O O Hf O O O O O O Hf Hf O Hf O O O O O Hf Hf Hf O O Hf O Hf O O Hf O O O Li Ba O O O O Ba Ba Li O Li Ba O Li", "tags": "10110100000110001001000101100101011111111000110110010101111011101001000121111222212212211111221112221112111221121212212121112112121222221221122211111111111111", "positions_angstrom": [[3.47, 6.607, 12.762], [8.428, 9.501, 7.635], [0.983, 2.87, 9.934], [1.928, 7.603, 14.805], [6.46, 1.243, 6.158], [8.087, 6.627, 11.364], [7.334, 5.438, 5.875], [0.918, 10.482, 6.673], [5.293, 10.36, 8.403], [8.407, 6.592, 6.334], [3.147, 2.494, 6.242], [9.484, 4.339, 11.441], [7.086, 7.947, 11.353], [2.041, 4.934, 6.212], [6.105, 4.55, 8.125], [6.341, 0.931, 7.751], [5.223, 0.09, 10.017], [0.314, 2.493, 8.485], [7.405, 8.448, 8.33], [0.703, 7.969, 10.173], [0.814, 1.424, 7.395], [8.409, 8.034, 5.503], [5.873, 8.886, 7.942], [3.109, 7.011, 10.158], [0.693, 5.272, 7.079], [5.977, 1.524, 10.357], [5.963, 2.274, 11.787], [3.574, 0.929, 6.287], [9.287, 2.164, 8.878], [5.235, 2.543, 9.372], [3.861, 0.274, 7.762], [3.32, 9.016, 11.96], [2.281, 0.068, 5.775], [0.797, 9.483, 9.482], [3.189, 6.642, 14.364], [0.531, 3.884, 11.164], [4.527, 3.836, 13.291], [1.563, 6.577, 9.832], [9.075, 1.129, 10.158], [8.392, 5.283, 12.23], [2.606, 10.457, 11.605], [7.872, 6.982, 7.826], [10.147, 10.115, 5.724], [5.003, 0.852, 5.488], [7.502, 8.887, 12.575], [9.928, 10.254, 9.895], [0.218, 3.897, 7.744], [5.554, 3.867, 12.108], [3.5, 1.122, 12.16], [9.927, 5.966, 6.308], [1.153, 6.205, 8.307], [5.484, 7.586, 11.324], [7.592, 0.254, 5.498], [1.14, 0.088, 12.393], [3.555, 4.084, 8.252], [7.498, 1.0, 10.234], [4.533, 6.916, 15.239], [4.97, 4.644, 10.706], [0.253, 1.474, 12.793], [6.264, 4.364, 6.493], [3.878, 7.544, 11.517], [2.091, 10.278, 10.051], [1.237, 5.339, 10.86], [4.898, 4.13, 9.166], [9.566, 1.557, 11.653], [6.743, 2.852, 6.044], [3.355, 4.049, 6.626], [1.045, 2.96, 12.453], [0.94, 9.397, 7.877], [4.732, 4.597, 5.938], [8.635, 9.6, 6.026], [7.501, 8.576, 9.919], [4.537, 9.536, 21.696], [4.564, 9.672, 15.693], [8.712, 9.534, 17.844], [8.577, 4.362, 19.848], [8.593, 5.558, 15.642], [7.306, 0.789, 23.456], [2.008, 9.534, 21.49], [0.766, 2.536, 23.078], [7.305, 7.792, 23.467], [0.284, 6.065, 18.835], [7.305, 4.284, 23.462], [4.862, 4.29, 23.504], [4.987, 0.544, 17.216], [4.862, 7.784, 23.507], [4.541, 2.538, 21.691], [8.128, 7.749, 19.728], [1.273, 0.671, 18.291], [10.195, 4.563, 16.149], [3.236, 4.21, 19.836], [3.601, 2.023, 17.446], [6.011, 2.536, 23.085], [9.784, 9.535, 21.699], [7.527, 2.547, 19.325], [1.699, 4.354, 17.72], [10.015, 4.191, 18.25], [4.864, 0.788, 23.507], [7.257, 6.044, 21.507], [6.009, 9.536, 23.088], [2.768, 6.744, 17.438], [3.141, 7.733, 19.891], [9.572, 7.752, 18.142], [0.76, 6.036, 23.081], [2.203, 2.417, 18.946], [2.214, 9.641, 19.364], [0.301, 2.801, 19.305], [3.422, 7.786, 21.976], [6.005, 6.037, 23.088], [5.553, 6.562, 18.119], [0.651, 8.613, 18.822], [8.67, 7.788, 21.989], [8.632, 2.709, 17.707], [7.255, 9.538, 21.503], [6.958, 5.814, 19.257], [4.54, 6.038, 21.688], [10.118, 4.29, 23.509], [10.096, 7.247, 16.186], [2.059, 7.789, 23.454], [8.552, 0.8, 19.901], [9.786, 6.04, 21.695], [2.282, 5.953, 19.294], [7.348, 9.728, 19.244], [3.295, 0.907, 19.915], [3.426, 4.287, 21.973], [7.244, 4.281, 15.54], [6.156, 1.088, 18.921], [2.012, 2.539, 21.49], [2.542, 5.207, 14.885], [2.059, 4.283, 23.447], [4.513, 7.96, 17.037], [3.427, 0.786, 21.973], [8.673, 4.288, 21.988], [10.119, 0.788, 23.507], [9.788, 2.54, 21.695], [0.764, 9.534, 23.08], [8.312, 5.935, 17.704], [8.676, 0.787, 21.985], [2.059, 0.784, 23.444], [3.33, 9.476, 17.762], [1.303, 5.943, 16.274], [2.009, 6.043, 21.494], [10.116, 7.784, 23.511], [7.261, 2.542, 21.501], [3.048, 2.826, 12.802], [1.59, 10.257, 15.902], [6.032, 1.526, 15.908], [5.92, 9.217, 17.949], [7.001, 4.526, 12.435], [6.102, 3.982, 19.121], [10.036, 8.315, 12.984], [5.651, 0.119, 13.666], [7.658, 2.508, 16.064], [9.005, 5.861, 13.629], [4.803, 2.745, 19.729], [4.767, 4.064, 16.043], [10.403, 1.199, 14.296], [9.964, 1.034, 18.613]]}, "structure_after_r2SCAN": {"cell_angstrom": [10.5, 10.5, 29.0], "elements": "O O O O Si O O Si Si Si O O Si O O O O Si Si O O O O O Si Si O Si O O O O O Si Si Si O Si Si Si Si O O O O O O Si O O O O O O O O O O Si Si Si O O Si O O Si O O O Si O O O O O Hf O O Hf O O O O Hf O O O O O O O Hf O Hf O Hf O O Hf O O Hf Hf Hf Hf O Hf Hf O O Hf O O Hf O O O O O O Hf Hf O Hf O O O O O Hf Hf Hf O O Hf O Hf O O Hf O O O Li Ba O O O O Ba Ba Li O Li Ba O Li", "tags": "10110100000110001001000101100101011111111000110110010101111011101001000121111222212212211111221112221112111221121212212121112112121222221221122211111111111111", "positions_angstrom": [[3.374, 6.59, 12.57], [8.428, 9.501, 7.635], [1.014, 2.868, 9.909], [1.734, 7.585, 14.52], [6.46, 1.243, 6.158], [7.918, 6.531, 11.125], [7.334, 5.438, 5.875], [0.918, 10.482, 6.673], [5.293, 10.36, 8.403], [8.407, 6.592, 6.334], [3.147, 2.494, 6.242], [9.46, 4.342, 11.226], [7.04, 7.91, 11.286], [2.041, 4.934, 6.212], [6.105, 4.55, 8.125], [6.341, 0.931, 7.751], [5.196, 0.093, 10.01], [0.314, 2.493, 8.485], [7.405, 8.448, 8.33], [0.658, 7.975, 10.162], [0.814, 1.424, 7.395], [8.409, 8.034, 5.503], [5.873, 8.886, 7.942], [3.086, 7.102, 10.035], [0.693, 5.272, 7.079], [5.936, 1.529, 10.35], [5.866, 2.253, 11.781], [3.574, 0.929, 6.287], [9.287, 2.164, 8.878], [5.223, 2.544, 9.347], [3.861, 0.274, 7.762], [3.255, 9.059, 11.923], [2.281, 0.068, 5.775], [0.744, 9.489, 9.482], [3.014, 6.619, 14.148], [0.526, 3.913, 11.096], [4.483, 3.902, 13.254], [1.548, 6.608, 9.814], [9.033, 1.125, 10.131], [8.345, 5.249, 12.014], [2.528, 10.506, 11.618], [7.872, 6.982, 7.826], [10.147, 10.115, 5.724], [5.003, 0.852, 5.488], [7.479, 8.74, 12.57], [9.866, 10.243, 9.874], [0.218, 3.897, 7.744], [5.517, 3.86, 12.084], [3.43, 1.181, 12.132], [9.927, 5.966, 6.308], [1.153, 6.205, 8.307], [5.421, 7.662, 11.222], [7.592, 0.254, 5.498], [1.088, 0.162, 12.461], [3.555, 4.084, 8.252], [7.458, 1.025, 10.221], [4.331, 6.912, 15.045], [4.943, 4.652, 10.688], [0.164, 1.552, 12.766], [6.264, 4.364, 6.493], [3.824, 7.609, 11.416], [1.995, 10.328, 10.074], [1.259, 5.362, 10.836], [4.898, 4.13, 9.166], [9.517, 1.581, 11.607], [6.743, 2.852, 6.044], [3.355, 4.049, 6.626], [0.977, 3.015, 12.418], [0.94, 9.397, 7.877], [4.732, 4.597, 5.938], [8.635, 9.6, 6.026], [7.497, 8.637, 9.909], [4.242, 9.58, 21.38], [4.338, 9.68, 15.458], [8.35, 9.532, 17.475], [8.294, 4.408, 19.529], [8.332, 5.59, 15.344], [7.011, 0.833, 23.14], [1.714, 9.578, 21.174], [0.471, 2.58, 22.762], [7.011, 7.836, 23.151], [-0.002, 6.119, 18.498], [7.011, 4.329, 23.146], [4.568, 4.334, 23.188], [4.701, 0.578, 16.99], [4.568, 7.828, 23.191], [4.247, 2.582, 21.375], [7.877, 7.791, 19.422], [0.967, 0.736, 18.008], [9.924, 4.594, 15.86], [2.961, 4.26, 19.516], [3.28, 2.041, 17.112], [5.716, 2.581, 22.768], [9.49, 9.579, 21.383], [7.252, 2.578, 19.019], [1.419, 4.385, 17.423], [9.731, 4.233, 17.945], [4.569, 0.832, 23.191], [6.962, 6.089, 21.191], [5.715, 9.58, 22.772], [2.488, 6.767, 17.148], [2.838, 7.782, 19.569], [9.278, 7.799, 17.791], [0.466, 6.081, 22.764], [1.913, 2.472, 18.656], [1.891, 9.697, 19.062], [0.016, 2.864, 19.013], [3.128, 7.83, 21.66], [5.711, 6.081, 22.772], [5.277, 6.591, 17.86], [0.354, 8.678, 18.434], [8.375, 7.832, 21.673], [8.37, 2.732, 17.409], [6.961, 9.582, 21.187], [6.696, 5.854, 18.972], [4.245, 6.082, 21.372], [9.824, 4.334, 23.193], [9.84, 7.287, 15.832], [1.764, 7.834, 23.138], [8.284, 0.834, 19.574], [9.491, 6.084, 21.379], [1.98, 6.0, 19.0], [7.072, 9.76, 18.956], [3.014, 0.952, 19.592], [3.131, 4.332, 21.656], [7.03, 4.279, 15.222], [5.864, 1.137, 18.662], [1.718, 2.583, 21.174], [2.344, 5.191, 14.642], [1.765, 4.327, 23.131], [4.217, 7.997, 16.812], [3.133, 0.831, 21.657], [8.379, 4.332, 21.671], [9.824, 0.832, 23.191], [9.494, 2.584, 21.379], [0.47, 9.578, 22.764], [8.019, 5.985, 17.381], [8.382, 0.832, 21.668], [1.764, 0.828, 23.128], [3.027, 9.534, 17.479], [1.048, 5.942, 15.976], [1.715, 6.087, 21.178], [9.822, 7.829, 23.195], [6.967, 2.586, 21.185], [2.995, 2.903, 12.784], [1.446, 10.42, 15.637], [5.809, 1.532, 15.718], [5.578, 9.252, 17.764], [7.013, 4.426, 12.309], [5.834, 4.02, 18.777], [10.01, 8.291, 13.053], [5.622, 0.076, 13.551], [7.431, 2.516, 15.761], [8.964, 5.862, 13.383], [4.536, 2.773, 19.442], [4.585, 4.159, 15.985], [10.208, 1.352, 14.246], [9.662, 1.139, 18.26]]}, "run_times": ["melt and quench of 2 cells with the learned potential PET-MAD, 64 runs (158 atoms): 1,966 to 4,964 s each on 4 vCPUs (AMD EPYC, Intel Xeon).", "r²SCAN relaxation, 126 runs (158 atoms): 101 to 1,729 s each on 16 vCPUs (AMD EPYC, Intel Xeon).", "HSE06 single point, 4 runs (158 atoms): 410 to 620 s each on 16 vCPUs (AMD EPYC)."]}